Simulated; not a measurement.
{"formula": "La3ZnGa3Ge2", "space_group": "P-62m", "property": "Bader charges", "method": {"name": "r²SCAN, with Bader's analysis of the density", "program": "our DFT code", "known_error": "In our tests on over 100 crystals, our DFT code's and VASP's mean charges of an element differed by 0.01 e in the median, and by about 0.3 e at most, in perchlorates, where our DFT code's match a calculation with all the electrons."}, "notes": ["A Bader charge is not an oxidation state: in a salt it's usually smaller, and in an alloy it also counts how the atoms share the space.", "Our own script averages the atoms' charges, and gives any maximum of the density on a bond between two like atoms of a non-metal or metalloid to those atoms.", "Electrons between the atoms, as in an electride, count as an atom's unless the density has a maximum there."], "structure": {"cell": {"a": 7.426, "c": 4.329}, "sites": [["La", "3f", 0.3994, 0, 0], ["Zn", "1a", 0, 0, 0], ["Ga", "3g", 0.7659, 0, 0.5], ["Ge", "2d", "1/3", "2/3", 0.5]], "relaxed_in": "r²SCAN", "starting_structure": "a calculated one from the Alexandria database"}, "values": {"mean_charges_e": {"La": 1.36, "Zn": -0.36, "Ga": -0.38, "Ge": -1.29}, "mean_basin_volumes_Å3": {"La": 23.1, "Zn": 17.8, "Ga": 22.0, "Ge": 26.9}}, "ground_state": {"method": "r²SCAN", "program": "our DFT code", "energy_above_hull_meV_per_atom": 152, "magnetic_order": "none"}, "run_times": {"this_property": ["Our DFT code, r²SCAN single point with Bader charges (9 atoms, 588 k-points): 44 s on 4 vCPUs (Intel Xeon)."]}}